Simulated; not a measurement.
{"formula": "Cs3Bi2", "space_group": "C2/c", "property": "a calculation that gave no result", "of": {"calculation": "magnetocrystalline anisotropy", "settings": {"functional": "r2SCAN", "self-consistent": false}}, "method": {"name": "magnetocrystalline anisotropy, for the crystal as relaxed in r²SCAN+rVV10", "program": "dft"}, "notes": ["The remaining notes are on the crystal's structure and ground state.", "r²SCAN+rVV10 can give a metal moments that are too large, or that the real one lacks, and can choose the wrong order."], "caution": "The crystal's structure or ground state is in some doubt; see the notes after the results.", "structure": {"cell": {"a": 10.02, "b": 10.197, "c": 10.182, "beta": 103.39}, "sites": [["Cs", "4e", 0, 0.1606, 0.25], ["Cs", "8f", 0.2155, 0.4503, 0.9889], ["Bi", "8f", 0.0963, 0.221, 0.6605]], "relaxed_in": "r²SCAN+rVV10", "starting_structure": "a measured one from the Crystallography Open Database"}, "ground_state": {"method": "r²SCAN+rVV10", "program": "dft", "energy_above_hull_meV_per_atom": 22, "magnetic_order": "ferromagnetic", "kind_of_order_is_decided_in_this_method": false}, "notes_on_the_results": {"notes": ["The anisotropy is not settled, since the spins' response to spin–orbit coupling could not be solved.", "The remaining notes are on the crystal's structure and ground state.", "The magnetic order is undecided, since a rougher run with opposed spins, which are slight within the atomic spheres, ended near or below parallel spins and wasn't followed up.", "The moments vanish in a run with spin–orbit coupling, so the magnetic order that is given may exist only without it."]}, "run_times": {"this_calculation": ["r²SCAN single point with force-theorem magnetic anisotropy, stopped by an error (10 atoms, 96 k-points, spin-polarised): 97 s on 16 vCPUs (AMD EPYC)."]}}